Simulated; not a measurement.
{"subject": "Diffusion of one Ir adatom at an A step (with a square microfacet) of Re(0001)", "series": ["Adatoms at an A step (with a square microfacet) of Re(0001), in which the adatom changes", "Ir adatoms at an A step (with a square microfacet) of metals' close-packed faces, in which the substrate's metal changes"], "substrate": "The cell has Re₁₀₈ and one adatom, in 8.25 × 19.58 Å at 90°, and is 24.9 Å high. It was cut from the hcp crystal (a = 2.752 Å in r²SCAN+rVV10, and r²SCAN+rVV10's c/a of 1.618), with close-packed rows along x, and its lowest 54 atoms are held. The slab is the vicinal (1 0 -1 8) face, whose straight steps have no kinks and lie only four or five rows apart. The clean slab was relaxed in each semilocal method, also from one random shake, which found nothing lower by over 0.02 eV. No other reconstruction was tried, whatever the real face does.", "method": {"r²SCAN+rVV10": "Plane-wave PAW in the DFT code, with a cutoff of 570 eV (the middle of a smooth one), 4 × 2 k-points shifted off Γ, Gaussian smearing of 0.15 eV extrapolated to zero, and a dipole correction. Spin is collinear, with a free moment. Each site and saddle is converged to 0.03 eV/Å on DFT's own forces, and each saddle's DFT curvature along its path is negative or nearly zero, unless a doubt says otherwise. Forces had an SCF tolerance of 1e-6 eV an atom, which is looser than the default. Each energy had the default, and the program's search for lower electronic states.", "PBEsol": "Converged in the same way at its own lattice constant (-0.0%), with a cutoff of 420 eV. Its points began at r²SCAN+rVV10's, and it had no search of its own for other sites or paths.", "RPBE": "Converged in the same way at its own lattice constant (+1.2%), with a cutoff of 420 eV. r²SCAN+rVV10's points didn't give its barriers, so it had a search of its own, from those paths.", "search": "The learned potential PET-MAD-S v1.6.0, corrected to this case's 43 r²SCAN+rVV10 points, proposed the structures. From 17 unlike places it found 6 sites and traced 4 paths between sites, and 2 exchanges with one surface atom, of which DFT followed the lowest if it came within about 0.6 eV of the hops. Every energy here is DFT's, but which sites a saddle joins, and the stability of each point in other directions, rest on that corrected potential.", "left_out": "The energies have no zero-point or thermal part, and no spin–orbit coupling. The cell is neutral, and the surface has no defects but those named."}, "known_errors": ["Against 5 measured barriers along steps, r²SCAN+rVV10's median error is 35% (0.27 eV), and against 10 measured Ehrlich–Schwoebel barriers it is 0.15 eV (120% of their mean size), with 0.68 eV the worst. PBEsol's are 39% and 136%, and RPBE's 30% and 98%. Always guessing the median measured value would err by 18% and 0.05 eV (44%), so both miss our marks. It was noticed afterwards that one measured descent probably counts from a trap at the step's brink. Counted so, r²SCAN+rVV10's median error falls to 0.10 eV (85%), which still misses. Real steps have kinks, at which descent can be easier. On flat faces, mostly of metals, r²SCAN+rVV10's barriers have a median error of 26% against 87 measurements, which misses our mark of 20%.", "Against 26 measured adsorption energies of metal atoms, nearly all on metals, r²SCAN+rVV10's median error is 26% (0.53 eV; always guessing the measured median gives 15%), and it binds too strongly in 21. That misses our mark of 10%.", "A harder search from other starts, begun on another potential, was made for 7 random cases of this sort (1 slower one had not ended, and may do worse). It changed none of 27 barriers by over 0.03 eV, and 1 more had a value in only one of the searches. Rearranged structures are only met by chance, and it met one over 0.1 eV below the usual search's lowest in none of those cases.", "In 4 random cases at steps, one more layer with a finer k-mesh and more vacuum changed barriers by a mean of 0.02 eV (4% of their mean size) and at most 0.05 eV, and adsorption energies by a mean of 0.01 eV (1% or less of their mean size) and at most 0.01 eV. It changed one case's Ehrlich–Schwoebel barriers by more, from +0.09 to -0.06 eV by a hop, and from -0.07 to -0.16 by exchange. Wider terraces weren't tried. "], "meanings": "An adsorption energy is from the clean slab and the free atom, and is negative where the atom binds. The terrace's hop runs along the step, between the first and second rows behind the edge's own. A barrier for descending counts from the lowest site at the brink, or from the terrace's if the brink has none. An Ehrlich–Schwoebel barrier is the descent's saddle less that of the terrace's hop. In an exchange the adatom takes the place of an atom of the edge, and pushes it out to the step's foot. Exchange on the terrace and along the foot isn't covered, though on some (100) faces it is the terrace's easier move.", "energies_eV": {"barrier for hopping on the terrace": {"r²SCAN+rVV10": 0.652, "PBEsol": 0.689, "RPBE": 0.636}, "barrier for hopping along the step's foot": {"r²SCAN+rVV10": 1.383, "PBEsol": 1.402, "RPBE": 1.316}, "barrier for descending by a hop": {"r²SCAN+rVV10": 1.028, "PBEsol": 1.052, "RPBE": 0.877}, "barrier for descending by exchange": {"r²SCAN+rVV10": 0.704, "PBEsol": 0.696, "RPBE": 0.818}, "energy at the step's foot, from the terrace": {"r²SCAN+rVV10": -1.326}, "adsorption energy at the step's foot": {"r²SCAN+rVV10": -8.25, "PBEsol": -8.993, "RPBE": -7.323}}, "agreement_between_methods": ["The barrier for hopping along the step's foot spans 0.086 eV among these 3 methods, or 6% of their mean size.", "They disagree on the sign of the Ehrlich–Schwoebel barrier, by a hop.", "The adsorption energy at the step's foot spans 1.670 eV among these 3 methods, or 20% of their mean size.", "Of descent by a hop and descent by exchange, descent by exchange is lower in r²SCAN+rVV10, PBEsol and RPBE."], "rates_per_second": {"about": "At 25, 100, 250 and 400 °C, for crossing one copy of that saddle from the site that its barrier counts from, by transition-state theory with no tunnelling or recrossing. Every method takes r²SCAN+rVV10's prefactors, which treat the adatom alone, on a held slab, as a quantum harmonic oscillator. The prefactors haven't been checked against measurements, and an error of 0.1 eV in a barrier changes a rate 49-fold at 25 °C and 5.6-fold at 400 °C.", "hopping on the terrace": {"prefactor": "2.7e12, 2.7e12, 2.7e12, 2.7e12 (from vibrations of 2.8, 2.9 and 5.4 THz at the site, and 3.4 and 4.8 THz across the saddle)", "r²SCAN+rVV10": "2.6e1, 4.2e3, 1.4e6, 3.5e7", "PBEsol": "6.1e0, 1.3e3, 6.2e5, 1.9e7", "RPBE": "4.8e1, 7.0e3, 2.0e6, 4.7e7", "fastest_over_slowest": "7.9, 5.2, 3.2, 2.5"}, "hopping along the step's foot": {"prefactor": "3.9e12, 3.9e12, 3.8e12, 3.8e12 (from vibrations of 3.0, 3.1 and 4.8 THz at the site, and 2.5 and 4.8 THz across the saddle)", "r²SCAN+rVV10": "1.6e-11, 8.1e-7, 1.8e-1, 1.7e2", "PBEsol": "7.7e-12, 4.5e-7, 1.2e-1, 1.2e2", "RPBE": "2.2e-10, 6.5e-6, 8.1e-1, 5.4e2", "fastest_over_slowest": "28, 15, 6.7, 4.4"}, "descending by a hop": {"prefactor": "2.8e12, 2.8e12, 2.8e12, 2.8e12 (from vibrations of 2.5, 3.4 and 5.4 THz at the site, and 3.0 and 5.5 THz across the saddle)", "r²SCAN+rVV10": "1.2e-5, 3.6e-2, 3.5e2, 5.6e4", "PBEsol": "4.6e-6, 1.7e-2, 2.0e2, 3.7e4", "RPBE": "4.2e-3, 4.0e0, 9.9e3, 7.5e5", "fastest_over_slowest": "9.1e2, 2.3e2, 49, 20"}, "descending by exchange": {"prefactor": "2.7e12, 2.7e12, 2.7e12, 2.7e12 (assumed to be that for hopping on the terrace, so these rates may be tenfold off or more)", "r²SCAN+rVV10": "3.4e0, 8.4e2, 4.4e5, 1.4e7", "PBEsol": "4.7e0, 1.1e3, 5.3e5, 1.7e7", "RPBE": "4.0e-2, 2.4e1, 3.5e4, 2.0e6", "fastest_over_slowest": "1.2e2, 44, 15, 8.2"}}, "sites_and_saddles_in_r²SCAN+rVV10": {"terrace site": {"nearest_neighbours_A": "2 Re at 2.44, 1 Re at 2.45", "distance_beyond_the_edge's_row_A": -3.11, "height_over_the_edge's_row_A": 1.96, "most_displaced_atom_of_the_slab": "Re, by 0.14 Å", "adatom's_Bader_charge_e": -0.61, "adatom's_Hirshfeld_moment_muB": 0.0, "change_in_the_work_function_eV": -0.22, "atoms_around_the_adatom_A": "Ir 0.00 0.00 0.00; Re -1.44 1.21 -1.56; Re 1.44 1.21 -1.56; Re 0.00 -1.24 -2.12; Re -2.76 -1.13 -2.19; Re 2.76 -1.13 -2.19; Re 0.00 3.51 -1.24; Re 0.00 0.85 -3.79"}, "saddle on the terrace": {"energy_over_the_terrace_site_eV": 0.652, "nearest_neighbours_A": "1 Re at 2.39, 1 Re at 2.41, 1 Re at 2.63", "distance_beyond_the_edge's_row_A": -3.59, "height_over_the_edge's_row_A": 1.86, "most_displaced_atom_of_the_slab": "Re, by 0.35 Å", "adatom's_Bader_charge_e": -0.67, "adatom's_Hirshfeld_moment_muB": 0.0, "change_in_the_work_function_eV": -0.16, "adatom's_rough_share_of_the_motion_along_the_path": 0.76, "atoms_around_the_adatom_A": "Ir 0.00 0.00 0.00; Re -0.44 1.92 -1.34; Re 1.13 -0.87 -1.95; Re -1.72 -0.74 -1.85; Re 2.39 1.57 -1.44; Re -3.12 1.60 -1.48; Re 1.02 1.29 -3.59; Re -0.33 -3.04 -2.56"}, "site at the brink": {"energy_over_the_terrace_site_eV": -0.288, "nearest_neighbours_A": "2 Re at 2.41, 1 Re at 2.52", "distance_beyond_the_edge's_row_A": -0.53, "height_over_the_edge's_row_A": 1.83, "most_displaced_atom_of_the_slab": "Re, by 0.21 Å", "adatom's_Bader_charge_e": -0.63, "adatom's_Hirshfeld_moment_muB": 0.0, "change_in_the_work_function_eV": -0.12, "atoms_around_the_adatom_A": "Ir 0.00 0.00 0.00; Re -1.58 0.90 -1.59; Re 1.57 0.90 -1.59; Re 0.00 -1.45 -2.06; Re 2.77 -1.37 -2.13; Re -2.77 -1.37 -2.13; Re 0.00 0.63 -3.74"}, "saddle of the descent by a hop": {"energy_over_the_terrace_site_eV": 0.74, "nearest_neighbours_A": "2 Re at 2.37", "distance_beyond_the_edge's_row_A": 0.91, "height_over_the_edge's_row_A": 1.72, "most_displaced_atom_of_the_slab": "Re, by 0.20 Å", "adatom's_Bader_charge_e": -0.57, "adatom's_Hirshfeld_moment_muB": 0.0, "change_in_the_work_function_eV": -0.03, "adatom's_rough_share_of_the_motion_along_the_path": 0.95, "atoms_around_the_adatom_A": "Ir 0.00 0.00 0.00; Re 1.45 -0.63 -1.76; Re -1.45 -0.63 -1.76; Re 0.00 -2.82 -2.32; Re 1.41 1.56 -3.44; Re -1.41 1.56 -3.44; Re 0.00 -0.78 -3.98"}, "saddle of the descent by exchange": {"energy_over_the_terrace_site_eV": 0.416, "nearest_neighbours_A": "1 Re at 2.44, 1 Re at 2.48, 1 Re at 2.63, 1 Re at 2.67", "distance_beyond_the_edge's_row_A": -0.49, "height_over_the_edge's_row_A": 1.05, "most_displaced_atom_of_the_slab": "Re, by 1.53 Å, with its neighbours 1 Re at 2.39, 1 Re at 2.42, 1 Ir at 2.44, 1 Re at 2.60, 1 Re at 2.65 Å", "adatom's_Bader_charge_e": -0.72, "adatom's_Hirshfeld_moment_muB": 0.0, "change_in_the_work_function_eV": 0.12, "adatom's_rough_share_of_the_motion_along_the_path": 0.46, "atoms_around_the_adatom_A": "Ir 0.00 0.00 0.00; Re -1.27 1.90 -0.85; Re 1.15 -1.70 -1.39; Re 2.36 0.75 -0.89; Re -1.66 -1.63 -1.32; Re 1.04 0.41 -2.98; Re -3.24 0.49 -0.79; Re -1.71 0.43 -3.01; Re -0.15 2.92 -2.70; Re -0.31 -1.88 -3.59"}, "site at the step's foot": {"energy_over_the_terrace_site_eV": -1.326, "nearest_neighbours_A": "2 Re at 2.53, 2 Re at 2.60, 1 Re at 2.74", "distance_beyond_the_edge's_row_A": 2.23, "height_over_the_edge's_row_A": 0.02, "most_displaced_atom_of_the_slab": "Re, by 0.08 Å", "adatom's_Bader_charge_e": -0.64, "adatom's_Hirshfeld_moment_muB": 0.0, "change_in_the_work_function_eV": -0.02, "atoms_around_the_adatom_A": "Ir 0.00 0.00 0.00; Re 1.44 -0.13 -2.08; Re -1.45 -0.13 -2.07; Re -1.38 -2.15 -0.48; Re 1.38 -2.15 -0.48; Re 0.00 2.21 -1.63; Re 0.00 -2.45 -2.67; Re 2.74 2.22 -1.71; Re -2.75 2.22 -1.71"}, "saddle along the step's foot": {"energy_over_the_terrace_site_eV": 0.057, "nearest_neighbours_A": "1 Re at 2.41, 1 Re at 2.54, 2 Re at 2.68", "distance_beyond_the_edge's_row_A": 2.68, "height_over_the_edge's_row_A": -0.09, "most_displaced_atom_of_the_slab": "Re, by 0.28 Å", "adatom's_Bader_charge_e": -0.61, "adatom's_Hirshfeld_moment_muB": 0.0, "change_in_the_work_function_eV": 0.02, "adatom's_rough_share_of_the_motion_along_the_path": 0.91, "atoms_around_the_adatom_A": "Ir 0.00 0.00 0.00; Re 0.00 -0.54 -2.35; Re 0.00 -2.48 -0.51; Re -1.37 1.72 -1.53; Re 1.38 1.71 -1.53; Re -2.77 -0.56 -2.03; Re 2.78 -0.56 -2.04; Re -2.73 -2.63 -0.49; Re 2.74 -2.63 -0.49; Re 0.00 4.02 -1.16; Re -1.38 -2.90 -2.69; Re 1.39 -2.90 -2.69"}}, "clean_surface": {"work_function_eV": {"r²SCAN+rVV10": 4.77, "PBEsol": 4.76, "RPBE": 4.5}}, "free_atom": {"moment_muB": {"r²SCAN+rVV10": 3.0, "PBEsol": 3.0, "RPBE": 3.0}}, "run_times": ["r²SCAN+rVV10 relaxation of a bulk metal in the DFT code (2 atoms): 15 s on 8 vCPUs (AMD EPYC).", "r²SCAN+rVV10 relaxation of a clean slab (108 atoms): 1,430 s on 16 vCPUs (Intel Xeon).", "search for sites and paths on the learned potential PET-MAD-S v1.6.0 (109 atoms): 466 s on 8 vCPUs (AMD EPYC).", "r²SCAN+rVV10 single points that steer the search in the DFT code, 7 runs (109 atoms): 20 to 43 s each on one H100.", "search for sites and paths on the learned potential PET-MAD-S v1.6.0, corrected to the DFT points so far, 8 runs (109 atoms): 207 to 898 s each on 8 vCPUs (AMD EPYC, Intel Xeon).", "r²SCAN+rVV10 points that settle a minimum, and its search for lower states, in the DFT code, 3 runs (109 atoms): 87 to 107 s each on one H100.", "r²SCAN+rVV10 points that settle a saddle, and its search for lower states, in the DFT code, 4 runs (109 atoms): 116 to 157 s each on one H100.", "r²SCAN+rVV10 single point of a clean slab, with the search for lower states, in the DFT code (108 atoms): 58 s on one H100.", "r²SCAN+rVV10 states of a free atom in the DFT code (1 atoms): 242 s on 8 vCPUs (AMD EPYC).", "r²SCAN+rVV10 single points for the adatom's vibrations in the DFT code, 6 runs (109 atoms): 35 to 47 s each on one H100.", "PBEsol relaxation of a bulk metal in the DFT code (2 atoms): 9 s on 8 vCPUs (AMD EPYC).", "PBEsol relaxation of a clean slab, 2 runs (108 atoms): 100 to 880 s each on 16 vCPUs (Intel Xeon 6975P-C).", "PBEsol single point of a clean slab, with the search for lower states, in the DFT code (108 atoms): 758 s on 16 vCPUs (Intel Xeon).", "PBEsol states of a free atom in the DFT code (1 atoms): 30 s on 8 vCPUs (AMD EPYC).", "PBEsol points that settle a minimum, and its search for lower states, in the DFT code, 3 runs (109 atoms): 53 to 75 s each on one H100.", "PBEsol points that settle a saddle, and its search for lower states, in the DFT code, 4 runs (109 atoms): 51 to 107 s each on one H100.", "RPBE relaxation of a bulk metal in the DFT code (2 atoms): 8 s on 8 vCPUs (AMD EPYC).", "RPBE relaxation of a clean slab, 2 runs (108 atoms): 94 to 1,008 s each on 16 vCPUs (Intel Xeon, Intel Xeon 6975P-C).", "RPBE single point of a clean slab, with the search for lower states, in the DFT code (108 atoms): 627 s on 16 vCPUs (Intel Xeon).", "RPBE states of a free atom in the DFT code (1 atoms): 49 s on 8 vCPUs (AMD EPYC).", "RPBE points that settle a minimum, and its search for lower states, in the DFT code, 5 runs (109 atoms): 42 to 66 s each on one H100.", "RPBE points that settle a saddle, and its search for lower states, in the DFT code, 5 runs (109 atoms): 62 to 108 s each on one H100.", "RPBE single points that steer the search in the DFT code, 2 runs (109 atoms): 13 to 22 s each on one H100."]}